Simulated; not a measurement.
{"formula": "Zr2Ni9In", "space_group": "P4/mmm", "property": "electric field gradients and quadrupole couplings", "method": {"name": "r²SCAN", "program": "our DFT code", "known_error": "In our tests on 74 crystals, none a known magnet or with a U, 83 quadrupole couplings lay typically 10% from the measured ones, but small ones can be far off, and in four salts with nearly degenerate d orbitals Fe's Mössbauer splittings were mostly 1.6 to 3 times too large."}, "notes": ["The gradients are for atoms at rest. Vzz is the tensor's principal value of largest size. A coupling is the size of eQVzz/h, for the isotope's tabulated quadrupole moment Q (Stone, IAEA, INDC(NDS)-0833, 2021). A site's number counts its element's sites in the structure's order.", "Spin–orbit coupling is left out, which can move the gradients at and beside In. In our tests it moved some heavy elements' by next to nothing, and Bi's in Bi₂Se₃ by over half.", "The gradient at Ni1, Ni2, Ni3 and Ni4 is less sure than the known error says. In our repeats of gradients over 0.3 × 10²¹ V/m² that passed our other checks, our DFT code's and VASP's sizes differed by over a quarter at 17 of 48 sites of Ni and 12 of 44 of Ir, against 4% of all others.", "The gradients are those of the magnetic state, whose order, uneven filling of the orbitals or slight distortion can give a site a gradient or an asymmetry that the structure's symmetry forbids. Where it makes a site's atoms differ, the largest is given. An NQR line leaves out the hyperfine field of that order, which would split it."], "caution": "Some of these results are doubtful; see the notes after them.", "structure": {"cell": {"a": 3.713, "c": 11.081}, "sites": [["Zr", "2g", 0, 0, 0.3308], ["Ni", "1c", 0.5, 0.5, 0], ["Ni", "2e", 0, 0.5, 0.5], ["Ni", "2h", 0.5, 0.5, 0.3325], ["Ni", "4i", 0, 0.5, 0.1664], ["In", "1a", 0, 0, 0]], "relaxed_in": "r²SCAN", "starting_structure": "a calculated one from the Alexandria database"}, "values": {"sites": {"Zr": {"Vzz_1e21_V_per_m2": 0.96, "asymmetry": 0.0, "isotope": "91Zr", "quadrupole_coupling_size_MHz": 4.1, "highest_NQR_line_MHz": 1.23}, "Ni1": {"Vzz_1e21_V_per_m2": -1.42, "asymmetry": 0.0, "isotope": "61Ni", "quadrupole_coupling_size_MHz": 5.57, "highest_NQR_line_MHz": 2.79}, "Ni2": {"Vzz_1e21_V_per_m2": -3.21, "asymmetry": 0.03, "isotope": "61Ni", "quadrupole_coupling_size_MHz": 12.6, "highest_NQR_line_MHz": 6.3}, "Ni3": {"Vzz_1e21_V_per_m2": -4.01, "asymmetry": 0.0, "isotope": "61Ni", "quadrupole_coupling_size_MHz": 15.7, "highest_NQR_line_MHz": 7.85}, "Ni4": {"Vzz_1e21_V_per_m2": -2.8, "asymmetry": 0.15, "isotope": "61Ni", "quadrupole_coupling_size_MHz": 11.0, "highest_NQR_line_MHz": 5.51}, "In": {"Vzz_1e21_V_per_m2": -0.15, "asymmetry": 0.0, "Vzz_axis": "along c", "isotope": "115In", "quadrupole_coupling_size_MHz": 2.79, "highest_NQR_line_MHz": 0.466}}}, "ground_state": {"method": "r²SCAN", "program": "our DFT code", "energy_above_hull_meV_per_atom": 42, "magnetic_order": "ferromagnetic", "kind_of_order_is_decided_in_this_method": false}, "notes_on_the_results": {"notes": ["At In, a coarser mesh of k-points changes the gradient by 26%.", "By Löwdin's projections, In's p orbital along the axis of Vzz holds 0.90 electrons, and the two across it 0.85 each on average. These counts move charge from anions to cations, so they compare only between sites with like neighbours, and to about 0.03 electron. In our tests an imbalance of under 0.2 electron followed the gradient poorly.", "At Zr, Ni1, Ni2, Ni3 and Ni4, a coarser mesh of k-points may change the gradient by up to a quarter, or by 0.04 × 10²¹ V/m² where it is small.", "The remaining notes are on the crystal's structure and ground state.", "The magnetic order is undecided, since the lowest states are too close to rank with confidence. DFT often gives a metal weak moments that the real one lacks, so this one's may not be real."]}, "run_times": {"this_property": ["Our DFT code, r²SCAN single point with electric field gradients, 2 runs (12 atoms, spin-polarised): 42 s (588 k-points) and 67 s (1,152 k-points) on 16 vCPUs (AMD EPYC).", "Our DFT code, r²SCAN single point (12 atoms, 588 k-points, spin-polarised): 61 s on 16 vCPUs (AMD EPYC).", "Together these used 45 vCPU-minutes."]}}